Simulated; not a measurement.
{"formula": "Ba2BiGeS5", "space_group": "Cmc2_1", "property": "electric field gradients and quadrupole couplings", "method": {"name": "r²SCAN+rVV10", "program": "dft", "known_error": "In our tests on 74 crystals, 83 quadrupole couplings of various elements lay typically 10% from the measured ones, and within 25% four times in five, though small ones can be far off."}, "notes": ["The gradients are for atoms at rest. Vzz is the tensor's principal value of largest size. A coupling is the size of eQVzz/h, for the isotope's tabulated quadrupole moment Q (Stone, IAEA, INDC(NDS)-0833, 2021, and for Bi arXiv:2503.19488). A site's number counts its element's sites in the structure's order. The gradients are calculated with harder PAW data than usual, which can change the gradients at elements other than Bi by about a tenth.", "Spin–orbit coupling is left out, which can move the gradients at and beside Bi. In our tests it moved some heavy elements' by next to nothing, and Bi's in Bi₂Se₃ by over half."], "caution": "Some of these results are doubtful; see the notes after them.", "values": {"sites": {"Ba1": {"Vzz_1e21_V_per_m2": 5.55, "asymmetry": 0.95, "isotope": "137Ba", "quadrupole_coupling_size_MHz": 31.7, "highest_NQR_line_MHz": 18.1}, "Ba2": {"Vzz_1e21_V_per_m2": -7.58, "asymmetry": 0.2, "isotope": "137Ba", "quadrupole_coupling_size_MHz": 43.2, "highest_NQR_line_MHz": 21.8}, "Bi": {"Vzz_1e21_V_per_m2": -32.3, "asymmetry": 0.08, "Vzz_axis": "towards a neighbouring S", "isotope": "209Bi", "quadrupole_coupling_size_MHz": 330, "highest_NQR_line_MHz": 55.0}, "Ge": {"Vzz_1e21_V_per_m2": -7.72, "asymmetry": 0.4, "isotope": "73Ge", "quadrupole_coupling_size_MHz": 36.6, "highest_NQR_line_MHz": 6.02}, "S1": {"Vzz_1e21_V_per_m2": 17.1, "asymmetry": 0.14, "isotope": "33S", "quadrupole_coupling_size_MHz": 28.6, "highest_NQR_line_MHz": 14.4}, "S2": {"Vzz_1e21_V_per_m2": -8.72, "asymmetry": 0.84, "isotope": "33S", "quadrupole_coupling_size_MHz": 14.6, "highest_NQR_line_MHz": 8.14}, "S3": {"Vzz_1e21_V_per_m2": 6.74, "asymmetry": 0.28, "isotope": "33S", "quadrupole_coupling_size_MHz": 11.3, "highest_NQR_line_MHz": 5.73}, "S4": {"Vzz_1e21_V_per_m2": 10.0, "asymmetry": 0.09, "isotope": "33S", "quadrupole_coupling_size_MHz": 16.8, "highest_NQR_line_MHz": 8.42}, "S5": {"Vzz_1e21_V_per_m2": 12.2, "asymmetry": 0.0, "isotope": "33S", "quadrupole_coupling_size_MHz": 20.4, "highest_NQR_line_MHz": 10.2}}}, "structure": {"cell": {"a": 4.358, "b": 17.699, "c": 12.523}, "sites": [["Ba", "4a", 0, 0.114, 0], ["Ba", "4a", 0, 0.1283, 0.3595], ["Bi", "4a", 0, 0.2041, 0.6561], ["Ge", "4a", 0, 0.4518, 0.2568], ["S", "4a", 0, 0.0286, 0.6872], ["S", "4a", 0, 0.2927, 0.0143], ["S", "4a", 0, 0.3242, 0.3124], ["S", "4a", 0, 0.3489, 0.6787], ["S", "4a", 0, 0.4947, 0.9204]], "relaxed_in": "r²SCAN+rVV10", "starting_structure": "a calculated one from the Alexandria database"}, "ground_state": {"method": "r²SCAN+rVV10", "program": "dft", "energy_above_hull_meV_per_atom": 44, "magnetic_order": "none"}, "notes_on_the_results": {"notes": ["Among the atoms of Bi, Vzz lies along 2 different directions.", "By Löwdin's projections, Bi's p orbital along the axis of Vzz holds 0.75 electrons, and the two across it 0.70 each on average. These counts move charge from anions to cations, so they compare only between sites with like neighbours, and to about 0.03 electron. In our tests an imbalance of under 0.2 electron followed the gradient poorly.", "At Ba1, Ba2, Ge, S1, S2, S3, S4 and S5, a coarser mesh of k-points may change the gradient by up to a quarter, or by 0.04 × 10²¹ V/m² where it is small.", "Where the asymmetry is near 1, Vzz's sign and axis say little.", "The remaining notes are on the crystal's structure and ground state.", "Spin–orbit coupling takes the ground state's density of states at the Fermi level from 0.04 to 0.10 per eV per atom."]}, "run_times": {"this_property": ["r²SCAN+rVV10 single point with electric field gradients, 2 runs (18 atoms, 800 eV cutoff): 1.7 min (180 k-points) and 2.5 min (432 k-points) on 16 vCPUs (AMD EPYC).", "r²SCAN+rVV10 single point (18 atoms, 180 k-points): 40 s on 16 vCPUs (AMD EPYC).", "Together these used 79 vCPU-minutes."]}}